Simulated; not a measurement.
{"formula": "Ba2AsBr", "space_group": "R-3m", "property": "spin–orbit splittings at the band edges", "method": {"name": "r²SCAN with spin–orbit coupling", "program": "dft", "known_error": "In our tests on 11 semiconductors with no atom heavier than tellurium, r²SCAN's split-off energies were typically 5% under the measured ones (in Carrier and Wei, arXiv:cond-mat/0403409), while its gaps are usually too narrow, and its spin splittings have had only one test against measurement (Sakano et al., arXiv:1205.3005)."}, "notes": ["The bands, and so the gap, were made self-consistent with spin–orbit coupling, with no atom moved.", "The crystal has an inversion, which with time reversal keeps every level twofold, so no band's spins are split.", "Coordinates of k are in the reciprocal axes of the conventional cell.", "The remaining notes are on the crystal's structure and ground state.", "The gap in r²SCAN+rVV10 is typically 20 to 30% too narrow, by our tests."], "structure": {"cell": {"a": 4.759, "c": 23.277}, "sites": [["Ba", "6c", 0, 0, 0.2599], ["As", "3a", 0, 0, 0], ["Br", "3b", 0, 0, 0.5]], "relaxed_in": "r²SCAN+rVV10", "starting_structure": "a calculated one, made by putting other elements into a structure from the Materials Project or the Crystallography Open Database and relaxing it with the learned potential PET-OMat"}, "values": {"r²SCAN_gap_without_the_coupling_eV": 1.39, "r²SCAN_gap_with_the_coupling_eV": 1.36, "valence_top_at": "zone-boundary point k = (0, 0.5, 1)", "conduction_bottom_at": "zone-boundary point k = (0, 0.5, 1)", "valence_spin_splitting_meV": 0, "valence_spin_splitting_coefficient_α_eV_Å": 0, "conduction_spin_splitting_meV": 0, "conduction_spin_splitting_coefficient_α_eV_Å": 0}, "ground_state": {"method": "r²SCAN+rVV10", "program": "dft", "energy_above_hull_meV_per_atom": 0, "magnetic_order": "none"}, "notes_on_the_results": {"notes": ["Without the coupling, neither edge is a threefold level that lies clear of the other bands, so no split-off energy is given."]}, "run_times": {"this_property": ["r²SCAN single point, 2 runs (4 atoms): 3 s (64 k-points) and 4 s (256 k-points) on 4 vCPUs (AMD EPYC).", "r²SCAN single point with band energies, 2 runs (4 atoms, 64 k-points): 4 s (bands at 48 k-points) and 4 s (bands at 7 k-points) on 4 vCPUs (AMD EPYC).", "r²SCAN+SOC single point with band energies (4 atoms, 64 k-points, with a search for the band edges over many further k-points): 6 s on 16 vCPUs (AMD EPYC).", "Together these used 2.6 vCPU-minutes."]}}